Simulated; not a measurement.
{"formula": "Pd2HfIn", "space_group": "Fm-3m", "property": "electron–phonon coupling and superconductivity", "method": {"name": "An attempt at harmonic phonons and their coupling to the electrons by linear response in PBEsol, with spin–orbit coupling", "program": "dft", "known_error": "In our tests on 11 heavy superconductors it gave 0.4 to 3.4 times the measured transition temperatures, and typically 0.8 times."}, "notes": ["The second relaxation has no spin–orbit coupling.", "It's in PBEsol since the DFT code's linear response in r²SCAN doesn't take spin–orbit coupling."], "values": {"electron_phonon_coupling_lambda": null, "superconducting_temperature_K": null}, "structure": {"cell": {"a": 6.546}, "sites": [["Pd", "8c", 0.25, 0.25, 0.25], ["Hf", "4a", 0, 0, 0], ["In", "4b", 0.5, 0.5, 0.5]], "relaxed_in": "r²SCAN", "starting_structure": "a calculated one from the Materials Cloud three-dimensional crystals database, as copied in the data set Massive Atomic Diversity"}, "ground_state": {"method": "r²SCAN", "program": "dft", "energy_above_hull_meV_per_atom": 0, "magnetic_order": "none"}, "notes_on_the_results": {"notes": ["No value is given. Its phonons are real at the calculated wavevectors but come out imaginary between them, as they do in a crystal that is nearly unstable, or on a mesh that is too coarse. One such is 1.9i meV, at q = (0.58, 0.58, 0) in the reciprocal axes of the cell that is given, which may be a real instability or the interpolation's fault. There were 3 runs, in which the phonons' mesh, the k-points and the Fermi surface's mesh stood for supercells of the following widths. At 14, 41 and 101 Å, a calculated phonon was imaginary, at 1.5i meV. At 18, 37 and 110 Å, some phonons came out imaginary between the calculated wavevectors. At 23, 46 and 110 Å, the same happened. No larger mesh was tried, by our limits on a calculation's memory and time. For the linear response, the crystal was first relaxed again in PBEsol, where its volume is 1.9% smaller."]}, "run_times": {"this_property": ["PBEsol single point (4 atoms, 5×5×5 k-mesh): 5 s on 4 vCPUs (AMD EPYC).", "PBEsol relaxation, 2 runs (4 atoms): 7 s (8×8×8 k-mesh, 5 steps) and 8 s (15×15×15 k-mesh, 2 steps) on 4 vCPUs (AMD EPYC).", "PBEsol+SOC DFPT electron–phonon coupling with its ground state, Boltzmann resistivity and Eliashberg equations, stopped early after an imaginary phonon, 3 runs (4 atoms): from 16 min (9×9×9 k-mesh, 3×3×3 q-mesh) to 86 min (10×10×10 k-mesh, 5×5×5 q-mesh) on 60 vCPUs (AMD EPYC), summing to 2.2 h.", "Together these used 131 vCPU-hours."]}}